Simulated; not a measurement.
{"material": "amorphous Al₀.₇Ti₀.₃O₁.₆₅ on Ge", "family": "amorphous insulators on silicon, germanium and other cubic channels", "design": {"channel": "Ge", "host": "Al", "guest": "Ti", "share": 0.3, "nitrogen": 0}, "what": "one cell of amorphous Al₀.₇Ti₀.₃O₁.₆₅", "formula": "Al30Ti13O71", "method": "Quenched from the melt with the learned potential PET-MAD, which also gave the vibrations, and relaxed with its cell in r²SCAN (our DFT code). The gap with vibrations is from one snapshot, so its difference from the gap at rest is noisy. A gap is at Γ. It passes over one filled level for every 20 anions, and up to as many empty ones that are spread over fewer than ten atoms. The optical permittivity is from r²SCAN in VASP.", "check_against_measurements": {"summary": "This method failed its check, against internal photoemission from one group on 12 channels and photoemission from seven groups on silicon. Between channels, a change in the insulator's conduction edge over the channel's valence edge was 0.68 eV off (root mean square), where 0.5 was allowed and predicting no change gives 0.70. A change of insulator was 0.69 eV off for electrons, against 0.64, and 0.87 for holes, against 0.92. Without silica, both were about twice as far off as predicting no change. Against internal photoemission, the conduction edges of insulators other than silica lay 0.5 eV too low on silicon, on average, and 0.5 eV too high on germanium. Barriers for holes were 0.7 eV too high on average, and Al₂O₃'s and HfO₂'s on silicon 0.9 to 2.3 eV too high. Nine of the alloy channels weren't compared, SiGe among them. The channel's gap, which the barrier for electrons subtracts, is unchecked, as are the density, the permittivity and the bonds.", "properties": {}}, "caveats": ["By our own rule, a cell is partly crystallised if its cations' strongest Bragg peak is over half a perfect crystal's. Glassy ones have 0.15 to 0.4 of it, and some lie between.", "The hybrid's gaps of these glasses can miss those of real films by about 2 eV either way. Silica's is 9.9 eV against a measured 8.9 (Afanas'ev and Stesmans, 2000)."], "quench_ps": 13.8, "partly_crystallised": false, "density_g_cm3": 2.961, "optical_permittivity_zz": 3.196, "gap_ev": {"r2scan": 3.428, "hse06": 4.747, "dielectric_dependent_pbe0": 6.173, "dielectric_dependent_pbe0_with_vibrations": 5.803}, "cations": {"Al": {"anions_around": 4.433, "median_bond_angstrom": 1.801}, "Ti": {"anions_around": 5.231, "median_bond_angstrom": 1.923}}, "largest_force_left_ev_angstrom": 0.049, "structure_from_learned_potential": {"lattice_angstrom": [[11.292, 0.0, 0.0], [0.0, 11.292, 0.0], [0.0, 0.0, 11.292]], "sites_fractional": [["O", 0.8084, 0.3976, 0.6986], ["O", 0.3915, 0.0314, 0.7171], ["O", 0.5412, 0.9273, 0.3334], ["O", 0.2297, 0.4526, 0.6596], ["Al", 0.7091, 0.8349, 0.0794], ["Al", 0.2754, 0.0284, 0.456], ["Al", 0.6855, 0.1526, 0.6663], ["Al", 0.409, 0.0326, 0.8713], ["O", 0.9452, 0.2438, 0.8357], ["O", 0.8474, 0.4036, 0.9954], ["O", 0.5216, 0.0965, 0.1615], ["Al", 0.6037, 0.7915, 0.325], ["O", 0.9615, 0.1446, 0.4147], ["O", 0.5135, 0.3649, 0.022], ["O", 0.05, 0.4791, 0.831], ["Ti", 0.8036, 0.5834, 0.0056], ["Al", 0.5185, 0.822, 0.858], ["O", 0.9325, 0.3673, 0.224], ["O", 0.8698, 0.1409, 0.1244], ["Al", 0.9896, 0.0447, 0.0822], ["O", 0.0506, 0.6602, 0.6577], ["Al", 0.8463, 0.2968, 0.1141], ["O", 0.7346, 0.792, 0.2308], ["Al", 0.5126, 0.5184, 0.9514], ["O", 0.1379, 0.2594, 0.2989], ["O", 0.7154, 0.9868, 0.0512], ["Al", 0.2017, 0.1843, 0.9653], ["O", 0.894, 0.4034, 0.4278], ["O", 0.0823, 0.1659, 0.0554], ["O", 0.5361, 0.5643, 0.6636], ["O", 0.5155, 0.703, 0.2316], ["O", 0.5631, 0.8067, 0.0239], ["O", 0.3574, 0.6799, 0.623], ["Al", 0.0116, 0.0093, 0.3551], ["O", 0.259, 0.7241, 0.0484], ["O", 0.7002, 0.2752, 0.1717], ["O", 0.7605, 0.2096, 0.5418], ["O", 0.3102, 0.0742, 0.3109], ["O", 0.4378, 0.5735, 0.0846], ["Al", 0.1045, 0.6658, 0.3738], ["Ti", 0.9116, 0.7837, 0.2508], ["Al", 0.6543, 0.1328, 0.4413], ["O", 0.3779, 0.9299, 0.5092], ["Ti", 0.2021, 0.406, 0.5034], ["O", 0.3847, 0.4726, 0.8489], ["O", 0.6867, 0.1971, 0.9405], ["O", 0.6003, 0.2756, 0.7153], ["O", 0.1704, 0.7573, 0.4787], ["Al", 0.4509, 0.3367, 0.3615], ["O", 0.9282, 0.888, 0.1227], ["Ti", 0.2208, 0.4493, 0.8165], ["Al", 0.0757, 0.1404, 0.5388], ["Ti", 0.5697, 0.285, 0.8849], ["O", 0.6192, 0.4493, 0.8503], ["O", 0.2375, 0.1289, 0.5782], ["O", 0.0994, 0.7578, 0.2431], ["O", 0.2434, 0.6493, 0.8149], ["Al", 0.5584, 0.5523, 0.1931], ["Al", 0.6222, 0.5386, 0.4237], ["O", 0.3418, 0.354, 0.4669], ["Ti", 0.4449, 0.2326, 0.1022], ["Al", 0.4839, 0.9613, 0.6142], ["O", 0.549, 0.23, 0.401], ["Al", 0.6989, 0.0456, 0.9077], ["O", 0.7162, 0.544, 0.2973], ["O", 0.0423, 0.0799, 0.6855], ["O", 0.3699, 0.8746, 0.9035], ["Ti", 0.7023, 0.1161, 0.1761], ["O", 0.9456, 0.6432, 0.3586], ["O", 0.038, 0.7423, 0.8873], ["O", 0.2387, 0.0709, 0.8658], ["Al", 0.9339, 0.0938, 0.7981], ["Al", 0.6384, 0.4411, 0.694], ["O", 0.6064, 0.0515, 0.5745], ["O", 0.8548, 0.5776, 0.8469], ["Al", 0.3995, 0.5996, 0.7564], ["O", 0.9169, 0.8877, 0.3621], ["O", 0.9375, 0.9963, 0.9223], ["O", 0.0754, 0.299, 0.5209], ["O", 0.2099, 0.3117, 0.884], ["Al", 0.9563, 0.8442, 0.9713], ["Al", 0.8049, 0.359, 0.5441], ["Ti", 0.9044, 0.3937, 0.8387], ["Al", 0.1898, 0.8442, 0.1488], ["Al", 0.1918, 0.1484, 0.2115], ["Al", 0.5106, 0.7027, 0.592], ["O", 0.4475, 0.1767, 0.9208], ["O", 0.5676, 0.9765, 0.8601], ["O", 0.8087, 0.7612, 0.9813], ["Ti", 0.874, 0.5117, 0.2899], ["Al", 0.9967, 0.6246, 0.796], ["O", 0.6749, 0.4475, 0.5342], ["O", 0.3933, 0.3129, 0.2211], ["Al", 0.432, 0.9935, 0.2498], ["O", 0.595, 0.6947, 0.4578], ["O", 0.1216, 0.9993, 0.4614], ["O", 0.1928, 0.8692, 0.7259], ["O", 0.7307, 0.0727, 0.3217], ["O", 0.5362, 0.8261, 0.6861], ["Al", 0.0013, 0.2922, 0.3629], ["Ti", 0.4264, 0.7403, 0.0913], ["O", 0.0917, 0.0161, 0.2181], ["O", 0.2957, 0.1585, 0.0888], ["O", 0.3458, 0.8767, 0.1782], ["Ti", 0.1913, 0.7304, 0.629], ["O", 0.6528, 0.5611, 0.0585], ["O", 0.49, 0.6673, 0.8696], ["Ti", 0.2138, 0.7886, 0.9041], ["Ti", 0.2188, 0.0309, 0.7108], ["O", 0.5116, 0.4815, 0.3305], ["O", 0.7772, 0.0724, 0.7674], ["O", 0.1234, 0.8951, 0.0143], ["O", 0.1565, 0.524, 0.4053], ["O", 0.89, 0.6002, 0.1413]]}, "structure_after_r2scan": {"lattice_angstrom": [[11.05, -0.068, 0.037], [-0.068, 11.373, 0.366], [0.037, 0.366, 11.47]], "sites_fractional": [["O", 0.8015, 0.4174, 0.6943], ["O", 0.4116, 0.0342, 0.7199], ["O", 0.5318, 0.9107, 0.333], ["O", 0.2346, 0.4629, 0.6578], ["Al", 0.7141, 0.8337, 0.0845], ["Al", 0.2747, 0.0245, 0.4626], ["Al", 0.6879, 0.1583, 0.6634], ["Al", 0.4278, 0.0198, 0.8727], ["O", 0.9398, 0.2622, 0.8208], ["O", 0.8539, 0.4056, 0.9991], ["O", 0.5071, 0.0921, 0.1603], ["Al", 0.5991, 0.7806, 0.3206], ["O", 0.9568, 0.1576, 0.4334], ["O", 0.5001, 0.3506, 0.0207], ["O", 0.0493, 0.4846, 0.832], ["Ti", 0.8137, 0.5818, 0.0094], ["Al", 0.5359, 0.8128, 0.8536], ["O", 0.9152, 0.3652, 0.2418], ["O", 0.8657, 0.1555, 0.1239], ["Al", 0.9839, 0.0602, 0.1004], ["O", 0.0527, 0.6723, 0.6583], ["Al", 0.8358, 0.3072, 0.125], ["O", 0.7393, 0.7934, 0.2369], ["Al", 0.5127, 0.5071, 0.9516], ["O", 0.1382, 0.28, 0.3144], ["O", 0.7098, 0.9863, 0.0618], ["Al", 0.1904, 0.162, 0.9464], ["O", 0.9011, 0.4215, 0.438], ["O", 0.0422, 0.1147, 0.9643], ["O", 0.5333, 0.5634, 0.6718], ["O", 0.5207, 0.6952, 0.2215], ["O", 0.5784, 0.7915, 0.0154], ["O", 0.3583, 0.6845, 0.6247], ["Al", 0.0088, 0.0367, 0.3614], ["O", 0.2632, 0.711, 0.0433], ["O", 0.6844, 0.2735, 0.1662], ["O", 0.7545, 0.2279, 0.536], ["O", 0.3071, 0.0608, 0.314], ["O", 0.4434, 0.5647, 0.0819], ["Al", 0.1038, 0.6743, 0.3769], ["Ti", 0.9163, 0.8048, 0.2594], ["Al", 0.659, 0.1425, 0.4399], ["O", 0.3753, 0.9282, 0.5265], ["Ti", 0.2041, 0.4138, 0.5073], ["O", 0.375, 0.4711, 0.8561], ["O", 0.6952, 0.1854, 0.94], ["O", 0.5975, 0.2721, 0.7213], ["O", 0.1731, 0.7663, 0.4727], ["Al", 0.4386, 0.3259, 0.3544], ["O", 0.9369, 0.9064, 0.1234], ["Ti", 0.2152, 0.4375, 0.8114], ["Al", 0.0793, 0.1459, 0.5515], ["Ti", 0.576, 0.2714, 0.8877], ["O", 0.6187, 0.4376, 0.8538], ["O", 0.2487, 0.1293, 0.5749], ["O", 0.1026, 0.7663, 0.243], ["O", 0.2419, 0.6531, 0.8138], ["Al", 0.566, 0.5475, 0.1881], ["Al", 0.6055, 0.5299, 0.4168], ["O", 0.3443, 0.3609, 0.4678], ["Ti", 0.4252, 0.2229, 0.0948], ["Al", 0.4946, 0.9601, 0.6167], ["O", 0.5379, 0.2208, 0.3966], ["Al", 0.7293, 0.0328, 0.9039], ["O", 0.7104, 0.5467, 0.2966], ["O", 0.0606, 0.0884, 0.7039], ["O", 0.3849, 0.8613, 0.9025], ["Ti", 0.6923, 0.1148, 0.1727], ["O", 0.9408, 0.6574, 0.3583], ["O", 0.0383, 0.7473, 0.8852], ["O", 0.2588, 0.0537, 0.8689], ["Al", 0.949, 0.1038, 0.8186], ["Al", 0.6323, 0.4399, 0.6963], ["O", 0.6165, 0.0543, 0.5732], ["O", 0.8532, 0.5888, 0.85], ["Al", 0.3958, 0.6009, 0.7612], ["O", 0.9214, 0.9074, 0.3611], ["O", 0.8873, 0.9703, 0.9003], ["O", 0.0793, 0.3041, 0.5336], ["O", 0.204, 0.2898, 0.8581], ["Al", 0.9612, 0.8487, 0.9745], ["Al", 0.8001, 0.3748, 0.5471], ["Ti", 0.895, 0.4027, 0.8377], ["Al", 0.2011, 0.8217, 0.1332], ["Al", 0.216, 0.1803, 0.2378], ["Al", 0.5152, 0.7008, 0.5922], ["O", 0.4518, 0.1585, 0.9336], ["O", 0.5895, 0.9663, 0.8564], ["O", 0.8225, 0.7561, 0.0054], ["Ti", 0.8736, 0.5206, 0.2927], ["Al", 0.0002, 0.633, 0.7976], ["O", 0.6585, 0.4461, 0.5334], ["O", 0.3636, 0.2795, 0.2289], ["Al", 0.4246, 0.9795, 0.2481], ["O", 0.5833, 0.6822, 0.4525], ["O", 0.1161, 0.0096, 0.4698], ["O", 0.2016, 0.8719, 0.7266], ["O", 0.7245, 0.0772, 0.3207], ["O", 0.5479, 0.8205, 0.6828], ["Al", 0.9975, 0.3044, 0.3771], ["Ti", 0.4321, 0.7302, 0.0784], ["O", 0.0796, 0.0728, 0.2231], ["O", 0.2576, 0.1733, 0.0833], ["O", 0.3505, 0.8701, 0.1647], ["Ti", 0.1957, 0.7429, 0.6235], ["O", 0.6601, 0.5452, 0.0573], ["O", 0.4952, 0.6594, 0.8697], ["Ti", 0.2152, 0.7857, 0.8939], ["Ti", 0.2356, 0.0327, 0.7122], ["O", 0.5058, 0.4674, 0.3164], ["O", 0.7901, 0.0969, 0.7609], ["O", 0.1271, 0.8833, 0.0088], ["O", 0.1552, 0.533, 0.4066], ["O", 0.9038, 0.583, 0.1432]]}, "run_times": ["r²SCAN and HSE06 on the channel's crystal in our DFT code (8 atoms): 44 s on 16 vCPUs (Intel Xeon).", "melt, quench and vibrations of the glass with PET-MAD, 6 runs (114 atoms): 2,612 to 3,048 s each on 4 vCPUs (AMD EPYC).", "r²SCAN relaxation of the glass in our DFT code, 6 runs (114 atoms): 104 to 600 s each on 16 vCPUs (AMD EPYC, Intel Xeon).", "levels of the glass in our DFT code, once with HSE06 and twice with dielectric-dependent PBE0, 6 runs (114 atoms): 201 to 953 s each on 16 vCPUs (AMD EPYC).", "melt and quench of the insulator on the channel with PET-MAD, 10 runs (247 atoms): 846 to 2,100 s each on 16 vCPUs (AMD EPYC, Intel Xeon).", "r²SCAN relaxation of the stack in our DFT code, 10 runs (247 atoms): 188 to 564 s each on 16 vCPUs (AMD EPYC, Intel Xeon)."]}